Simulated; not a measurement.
{"formula": "PNF2", "space_group": "Cmc2_1", "property": "surface energy and band edges", "of": {"face": "(1 1 0)", "termination": "F, with F at 1.23 Å and P at 1.42 Å beneath it as cut"}, "method": {"name": "r²SCAN+rVV10 on a slab, with HSE06 for the band edges that are marked so", "program": "dft", "known_error": "In our tests on ten faces, ionisation energies were on average 0.4 eV off in HSE06 and 0.8 in r²SCAN, and up to 1.1 and 1.7 too low (MgO), and seven faces' affinities 0.3 and 0.4 eV off on average, and up to 0.9 and 1.2; the surface energy is untested."}, "notes": ["Layers, chains or molecules can stay where the learned potential left them, with forces under the limit, so the outer atoms' moves are unsure.", "The cut breaks no bond between nearest neighbours.", "The slab is bare and stoichiometric. A learned potential (PET-OMat) chose its cut and starting positions, from which r²SCAN+rVV10 relaxed it, with its middle held. A reconstruction may have been missed.", "The remaining notes are on the crystal's structure and ground state.", "The gap of a halide in r²SCAN+rVV10 is typically 25 to 35% too narrow, by our tests."], "caution": "Some of these results are doubtful; see the notes after them.", "structure": {"cell": {"a": 8.373, "b": 5.143, "c": 4.907}, "sites": [["P", "4a", 0, 0.144, 0], ["N", "4a", 0, 0.0999, 0.3135], ["F", "8b", 0.1399, 0.3279, 0.9304]], "relaxed_in": "r²SCAN+rVV10", "starting_structure": "a calculated one from the Materials Project", "slab": {"atoms": 40, "thickness_A": 21.9, "surface_cell": {"a": 4.91, "b": 4.91, "gamma": 90.0}}}, "values": {"surface_energy_J_per_m2": 0.12, "ionisation_energy_eV": 7.93, "electron_affinity_eV": 1.39, "ionisation_energy_hse06_eV": 8.69, "electron_affinity_hse06_eV": 1.03, "gap_at_face_eV": 6.54, "tensile_surface_stress_averaged_over_directions_N_per_m": 0.1, "outer_atoms_move_out_from_slab_middle_A": {"F": 0.03}}, "ground_state": {"method": "r²SCAN+rVV10", "program": "dft", "energy_above_hull_meV_per_atom": 0, "magnetic_order": "none"}, "notes_on_the_results": {"notes": ["The gap is wider than any in our tests, so the band edges may be off by more than in those."]}, "run_times": {"this_property": ["The learned potential PET-OMat, first guess at the structure, which DFT may not use (8 atoms): 10 s on 4 vCPUs (AMD EPYC).", "The learned potential PET-OMat, screening and relaxations of candidate slabs, 3 runs (at most 128 atoms): from 60 s (1 face) to 4.8 min (12 faces) on 16 vCPUs, summing to 7.1 min.", "r²SCAN+rVV10 relaxation in a fixed cell, 6 runs (cell with vacuum): from 9 s (24 atoms, 16 k-points, 6 steps) to 22 s (56 atoms, 8 k-points, 6 steps) on 16 vCPUs (AMD EPYC), summing to 86 s.", "r²SCAN+rVV10 single point, 7 runs: from 12 s (8 atoms, 120 k-points) to 31 s (24 atoms, 20 k-points, cell with vacuum) on 4 vCPUs (Intel Xeon), summing to 2.2 min.", "r²SCAN+rVV10 single point, 5 runs (cell with vacuum): from 7 s (24 atoms, 25 k-points) to 24 s (40 atoms, 20 k-points) on 16 vCPUs, summing to 76 s.", "r²SCAN+rVV10 single point with band energies, 3 runs (cell with vacuum): from 24 s (40 atoms, 25 k-points, bands at 28 k-points) to 69 s (56 atoms, 15 k-points, bands at 22 k-points) on 16 vCPUs, summing to 2.0 min.", "r²SCAN+rVV10 single point with band energies, 2 runs (8 atoms, bands at 1 k-point): 11 s (64 k-points) and 11 s (105 k-points) on 4 vCPUs (Intel Xeon).", "HSE06 single point with band energies (8 atoms, 64 k-points, bands at 2 k-points): 7 s on 16 vCPUs (Intel Xeon 6975P-C).", "HSE06 single point, 3 runs (cell with vacuum): from 14 s (24 atoms, 9 k-points) to 34 s (40 atoms, 6 k-points) on 16 vCPUs, summing to 74 s.", "Together these used 3.7 vCPU-hours.", "These runs were for 3 cuts of its faces together."]}}